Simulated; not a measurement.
{"formula": "Co2(SeO3)F2", "space_group": "Pnma", "property": "altermagnetism and spin splitting", "method": {"name": "r²SCAN+U (U = 2.3 eV on Co)", "program": "dft", "known_error": "Its classing of a given order agreed with a second analysis for all 137 antiferromagnets in our tests, so it is as sure as the calculated order and structure."}, "notes": ["The remaining notes are on the crystal's structure and ground state.", "In our tests on oxides, the gap in r²SCAN with a U missed measured ones by 0.5 eV on average, and was about as often too wide as too narrow.", "r²SCAN+U can choose the wrong magnetic order, or give one to a crystal that really has none."], "structure": {"cell": {"a": 7.299, "b": 10, "c": 5.337}, "sites": [["Co", "8d", 0.0927, 0.0651, 0.2469], ["Se", "4c", 0.3162, 0.25, 0.6476], ["O", "4c", 0.164, 0.25, 0.3964], ["O", "8d", 0.0423, 0.6204, 0.0742], ["F", "8d", 0.1584, 0.5456, 0.5739]], "relaxed_in": "r²SCAN+U (U = 2.3 eV on Co)", "starting_structure": "a measured one from the Crystallography Open Database"}, "values": {"is_altermagnet": false, "largest_spin_moment_within_a_sphere_μB": 2.63, "best_other_order_less_best_altermagnet_meV_per_magnetic_atom": -1.8}, "ground_state": {"method": "r²SCAN+U", "program": "dft", "energy_above_hull_meV_per_atom": 0, "magnetic_order": "antiferromagnetic"}, "notes_on_the_results": {"notes": ["In the calculated order, spins are opposed in all of the Co–Co pairs at 3.24 Å and in all at 3.29 Å. The real crystal's pattern can be another.", "It isn't an altermagnet, since an inversion takes one spin's atoms to the other's, which makes the two spins' bands the same at every k-point. Of the orders that were searched, the best altermagnet lies 1.8 meV per Co higher. That compares the best order of each sort on the structure and k-points of the search's rougher runs, and so leaves out what each gains by relaxing."]}}